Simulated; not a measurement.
{"formula": "YFe4As2", "space_group": "P4_2/mnm", "property": "orbital make-up of the electronic states", "method": {"name": "r²SCAN, with Löwdin's projections of the states", "program": "our DFT code", "known_error": "In our tests on 61 crystals, our DFT code and VASP agreed within 0.05 eV on a centre and 1 point on a share nine times in ten, but another choice of orbitals often changes a share by 10 to 60% of itself, and typically moves a centre by 0.1 eV, or by 0.3 for an early metal's d and 0.7 for a metal's p."}, "notes": ["Our DFT code projects the states on free atoms' orbitals, made orthogonal by Löwdin's method, and our own script averages over energy, so counts and shares are approximate.", "A shell's centre is the mean energy of the middle 80% of its filled states, over all its element's atoms, and its marks are the means around their 10% and 90% points. Its count includes its share of the bonds, so a formally empty shell has one too.", "Energies are from the Fermi level, and states are counted down to −12 eV, or −17 for Y 4d, As 4s and As 4p. A shell may have gaps between its marks, so its centre is a mean and needn't be a level. Weight in a distant band can pull a mark far out, and the centre too.", "Densities of states are of both spins, and are converged to about 5%, except beside narrow peaks and in dips. Those at the Fermi level are averaged over about 0.1 eV, so beside a steep edge they take in its tail.", "The rest of the states lies in shells that aren't named, such as most elements' outer s, or in no orbital, as between the atoms. Most metals' empty p shells aren't projected on, so their neighbours' counts and shares take in part of that weight.", "The d shell of Y is wide enough to take in part of the neighbours' states, so its weight in the filled states and at the Fermi level can be too high.", "The remaining notes are on the crystal's structure and ground state.", "r²SCAN puts the magnetic metals Cr, Fe and Co too low in energy beside many of their compounds, so one that has been made can seem unstable, most of all where that element is among its competing phases.", "r²SCAN can give a metal moments that are too large, or that the real one lacks, and can choose the wrong order."], "structure": {"cell": {"a": 7.565, "c": 3.724}, "sites": [["Y", "2a", 0, 0, 0], ["Fe", "8i", 0.15, 0.5828, 0], ["As", "4f", 0.2861, 0.2861, 0]], "relaxed_in": "r²SCAN", "starting_structure": "a guess, made by putting other elements into another crystal's structure, and relaxing or resizing it with learned potentials"}, "values": {"filled_shells": {"Y 4d": {"electrons_per_atom": 2.4, "centre_eV": -2.96, "lower_mark_eV": null, "upper_mark_eV": -0.7}, "Fe 3d": {"electrons_per_atom": 6.7, "centre_eV": -2.86, "lower_mark_eV": -4.9, "upper_mark_eV": -0.9}, "As 4s": {"electrons_per_atom": 1.6, "centre_eV": -12.45, "lower_mark_eV": -13.0, "upper_mark_eV": -8.4}, "As 4p": {"electrons_per_atom": 4.0, "centre_eV": -4.56, "lower_mark_eV": -6.6, "upper_mark_eV": -1.5}}, "states_at_the_fermi_level_per_eV_per_atom": 0.43, "mean_states_per_eV_per_atom_in_ranges_from_the_fermi_level": {"−1.5 to 0 eV": 0.73, "−0.3 to 0 eV": 0.33, "0 to 0.3 eV": 0.5, "0 to 1.5 eV": 0.75}, "shares_at_the_fermi_level_percent": {"Fe 3d": 75, "Y 4d": 10, "As 4p": 8, "As 4s": 1, "the rest": 6}, "states_at_the_fermi_level_per_eV_per_atom_of_its_element": {"Y 4d": 0.3, "Fe 3d": 0.57, "As 4s": 0.014, "As 4p": 0.11}}, "ground_state": {"method": "r²SCAN", "program": "our DFT code", "energy_above_hull_meV_per_atom": 106, "magnetic_order": "ferromagnetic"}, "notes_on_the_results": {"notes": ["Part of Y 4d lies far down, among the s bands, which pull its lower mark down to −9.2 eV, so that isn't given as a value.", "Within 1.5 eV of the Fermi level the density of states, per eV and atom and averaged over about 0.1 eV, is highest (1.12) at the lower end of that range. Within 1.5 eV of the Fermi level it is lowest (0.29) at −0.20 eV."]}, "run_times": {"this_property": ["Our DFT code, r²SCAN single point with density of states (14 atoms, 250 k-points, 1,458-point k-mesh for the density of states, spin-polarised): 53 s on 16 vCPUs (AMD EPYC)."]}}